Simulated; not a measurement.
{"formula": "Y2CuZn3", "space_group": "Pmm2", "property": "plasma frequency and Fermi velocity", "method": {"name": "r²SCAN", "program": "The DFT code and BoltzTraP2 26.3.1", "known_error": "In our tests on 28 metals, its plasma frequencies missed the measured ones by 13% in the median and were mostly too high, most of all in the magnets Fe and FeSn, at 1.7 and 2.6 times the measured."}, "notes": ["BoltzTraP2 interpolated the bands from 1936 irreducible k-points. The sums over the Fermi surface are at 300 K, without spin–orbit coupling. The plasma frequency is Drude's, unscreened. All electrons are taken to have one mean free path λ, which isn't calculated. Correlations that make electrons heavier are left out."], "values": {"plasma_frequency_eV": 4.87, "rms_fermi_velocity_1e5_m_per_s": 5.01, "resistivity_times_mean_free_path_1e-16_ohm_m2": 11.4, "lowest_plasma_frequency_eV": 4.48, "highest_plasma_frequency_eV": 5.58, "resistivity_times_mean_free_path_along_best_axis_1e-16_ohm_m2": 8.43, "resistivity_times_mean_free_path_along_worst_axis_1e-16_ohm_m2": 15.0}, "structure": {"cell": {"a": 3.543, "b": 4.36, "c": 7.585}, "sites": [["Y", "1a", 0, 0, 0], ["Y", "1b", 0, 0.5, 0.4837], ["Cu", "1c", 0.5, 0, 0.3256], ["Zn", "1c", 0.5, 0, 0.6567], ["Zn", "1d", 0.5, 0.5, 0.1587], ["Zn", "1d", 0.5, 0.5, 0.8235]], "relaxed_in": "r²SCAN", "starting_structure": "a calculated one from the Alexandria database"}, "ground_state": {"method": "r²SCAN", "program": "dft", "energy_above_hull_meV_per_atom": 19, "magnetic_order": "none"}, "notes_on_the_results": {"notes": ["The plasma frequency is 5.58 eV along a, 4.49 along b and 4.48 along c, with a root mean square of 4.87. On their own k-mesh, these sums have 0.71 states per eV and atom at the Fermi level.", "The resistivity times λ is 8.43 × 10⁻¹⁶ Ω m² along a, 12.7 along b and 15.0 along c, with a harmonic mean of 11.4."]}, "run_times": {"this_property": ["r²SCAN single point with band energies (6 atoms, 378 k-points, bands at 120 k-points): 32 s on 4 vCPUs (AMD EPYC).", "r²SCAN single point with band energies, 6 runs (6 atoms, 378 k-points): from 8 s (bands at 320 k-points) to 30 s (bands at 1,936 k-points) on 16 vCPUs (AMD EPYC), summing to 85 s.", "BoltzTraP2, band interpolation and Boltzmann transport, 4 runs (6 atoms, 7 bands): from 7 s (120 irreducible k-points) to 23 s (1,936 irreducible k-points) on 4 vCPUs (AMD EPYC), summing to 50 s.", "Together these used 28 vCPU-minutes."]}}